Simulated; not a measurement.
{"formula": "Na3Ca2NpS6", "space_group": "C2/m", "property": "refractive index and optical absorption", "method": {"name": "r²SCAN by independent particles, moved to HSE06's gap, without excitons, local fields, phonons or spin–orbit coupling", "program": "dft", "known_error": "We have no test on magnets, and in our tests on 54 other crystals with direct gaps over 1.2 eV, it missed the refractive index measured below the gap by 3% on average."}, "notes": ["Spin–orbit coupling, which is left out, splits a partly filled f shell, and may change the gap and this spectrum markedly.", "The onsets share the error of HSE06's gap. We have no test on such magnets, and in our tests on four magnetic dioxides of actinides HSE06 missed the measured gap by 0.3 eV on average.", "Coordinates of k are in the reciprocal axes of the conventional cell.", "The remaining notes are on the crystal's structure and ground state.", "A partly filled 5f shell has several states in r²SCAN, and a calculation can end in one that is up to 0.1 eV per atom above the lowest, with another gap and another ranking of the magnetic orders.", "The ground state's moments on neptunium are the spins alone, without the orbital moments that spin–orbit coupling brings. The real moments on neptunium, and their order, may be quite different, or they may vanish.", "r²SCAN puts the filled 5f levels of neptunium too high and the empty ones too low, so the real gap may be much wider than r²SCAN's.", "r²SCAN can choose the wrong magnetic order, or give one to a crystal that really has none."], "caution": "Some of these results are doubtful; see the notes after them.", "structure": {"cell": {"a": 6.965, "b": 12.014, "c": 6.961, "beta": 109.37}, "sites": [["Na", "2a", 0, 0, 0], ["Na", "4g", 0, 0.3312, 0], ["Ca", "4h", 0, 0.1674, 0.5], ["Np", "2d", 0, 0.5, 0.5], ["S", "4i", 0.2634, 0, 0.7243], ["S", "8j", 0.2344, 0.3438, 0.7305]], "relaxed_in": "r²SCAN", "starting_structure": "a calculated one from the Alexandria database"}, "values": {"refractive_index_at_long_wavelengths": 2.24, "electronic_permittivity": 5.03, "refractive_index_at_589_nm": 2.48, "refractive_index_at_589_nm_by_polarisation": {"perpendicular to the ab plane": 2.39, "along b": 2.51, "along a": 2.56}, "birefringence_at_long_wavelengths": 0.088, "birefringence_at_589_nm": 0.169, "abbe_number": null, "onset_of_direct_absorption_at_1_per_μm_eV": 2.01, "onset_above_band_gap_eV": 0.11, "onset_of_direct_absorption_at_10_per_μm_eV": 2.74, "direct_absorption_at_589_nm_per_μm": 1.6, "efficiency_of_an_ideal_solar_cell_0.5_μm_thick_by_direct_absorption_percent": 19.8}, "ground_state": {"method": "r²SCAN", "program": "dft", "energy_above_hull_meV_per_atom": 17, "magnetic_order": "ferromagnetic", "kind_of_order_is_decided_in_this_method": false}, "notes_on_the_results": {"notes": ["Every transition is moved up by 1.07 eV, which makes the least direct gap 1.99 eV, as in HSE06. The band gap in HSE06 is 1.90 eV, and without phonons nothing is absorbed between the two.", "The transition across r²SCAN's least direct gap, at the zone-boundary point k = (0, 0, 0.5), is forbidden or nearly so: its Kane energy 2|p|²/m is under 0.01 eV. The first transition at that point whose mean Kane energy is 1 eV or more lies 2.36 eV higher.", "Some polarisation reaches 1 per μm at 2.00 eV, and at 2.16 eV all of them do, a spread of 0.17 eV. The first polarisation lies along b and the last at 19° from c, 90° apart.", "Up to 9 eV, the mean ε₂, smoothed by 0.1 eV, has peaks of 4.2 at 4.4 eV and 4.6 at 6.5 eV.", "Light of 589 nm lies above the direct gap, so the index there is the real part of a complex one, which we haven't tested and which can change fast with the wavelength. The mean index rises by 0.1485 from 656 to 486 nm, for an Abbe number of 10.0, which doesn't count, since the crystal absorbs at or near those wavelengths.", "Sunlight (AM1.5G) offers 16.9 mA/cm² above the band gap of 1.90 eV, of which a film 500 nm thick on a mirror, with no reflection at its front, absorbs 13.5 by direct transitions. With only the radiative loss of a perfect absorber with that gap, a film's efficiency would be 19.8%. That is as uncertain as the absorption near the edge.", "The shift exceeds the gap that it corrects, so the strength of the absorption near the edge is uncertain. Where that absorption is strong, the index is uncertain too, even at long wavelengths. In a magnet one shift for all transitions is crude, and those within an ion's own shell, which colour many such crystals, are missing. With Np, spin–orbit coupling could lower the edge by anything from almost nothing to about 1.2 eV, and no value from this spectrum is corrected for that. If p, d or f levels of Np form a band edge, spin–orbit coupling mixes them, which can brighten a weak or forbidden transition, though not one that parity forbids, and can shrink the spread between polarisations. r²SCAN misplaces the f levels of Np, so the transitions from or to them are unreliable.", "The remaining notes are on the crystal's structure and ground state.", "The magnetic order is undecided, since the states that were compared may fill their orbitals differently."]}, "run_times": {"this_property": ["HSE06 single point with band energies, 2 runs (12 atoms, 3×3×3 k-mesh, bands at 6 k-points, spin-polarised): 2.7 to 4.3 min each on 16 vCPUs.", "PBEsol+U single point, 2 runs (12 atoms, 12 k-points, spin-polarised): 10 to 93 s each on 4 vCPUs (Intel Xeon).", "PBEsol+U search for the lowest filling of the orbitals (12 atoms, 12 k-points, spin-polarised, light settings): 3.0 min on 4 vCPUs (Intel Xeon).", "r²SCAN single point with independent-particle optics, 2 runs (12 atoms, 135 k-points, spin-polarised): 73 s (1 k-point for the optics, 40 empty bands) and 9.2 min (74 empty bands, k·p interpolation between the k-points) on 16 vCPUs (Intel Xeon).", "Together these used 4.9 vCPU-hours."]}}